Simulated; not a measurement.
{"formula": "Nb2PdPt3", "space_group": "Pmm2", "property": "orbital make-up of the electronic states", "method": {"name": "r²SCAN, with Löwdin's projections of the states", "program": "our DFT code", "known_error": "In our tests on 61 crystals, our DFT code and VASP agreed within 0.05 eV on a centre and 1 point on a share nine times in ten, but another choice of orbitals often changes a share by 10 to 60% of itself, and typically moves a centre by 0.1 eV, or by 0.3 for an early metal's d and 0.7 for a metal's p."}, "notes": ["Our DFT code projects the states on free atoms' orbitals, made orthogonal by Löwdin's method, and our own script averages over energy, so counts and shares are approximate.", "A shell's centre is the mean energy of the middle 80% of its filled states, over all its element's atoms, and its marks are the means around their 10% and 90% points. Its count includes its share of the bonds, so a formally empty shell has one too.", "Energies are from the Fermi level, and states are counted down to −12 eV, or −17 for Nb 4d. A shell may have gaps between its marks, so its centre is a mean and needn't be a level. Weight in a distant band can pull a mark far out, and the centre too.", "Densities of states are of both spins, and are converged to about 5%, except beside narrow peaks and in dips. Those at the Fermi level are averaged over about 0.1 eV, so beside a steep edge they take in its tail.", "The rest of the states lies in shells that aren't named, such as most elements' outer s, or in no orbital, as between the atoms. Most metals' empty p shells aren't projected on, so their neighbours' counts and shares take in part of that weight.", "These states are calculated without spin–orbit coupling, which would split Pt 5d."], "structure": {"cell": {"a": 2.812, "b": 3.962, "c": 8.486}, "sites": [["Nb", "1a", 0, 0, 0], ["Nb", "1d", 0.5, 0.5, 0.5001], ["Pd", "1a", 0, 0, 0.6671], ["Pt", "1a", 0, 0, 0.3393], ["Pt", "1d", 0.5, 0.5, 0.1646], ["Pt", "1d", 0.5, 0.5, 0.8327]], "relaxed_in": "r²SCAN", "starting_structure": "a calculated one from the Open Quantum Materials Database"}, "values": {"filled_shells": {"Nb 4d": {"electrons_per_atom": 4.1, "centre_eV": -2.85, "lower_mark_eV": -5.9, "upper_mark_eV": -0.5}, "Pd 4d": {"electrons_per_atom": 9.2, "centre_eV": -3.4, "lower_mark_eV": -5.4, "upper_mark_eV": -1.5}, "Pt 5d": {"electrons_per_atom": 8.9, "centre_eV": -3.76, "lower_mark_eV": -5.9, "upper_mark_eV": -1.5}}, "states_at_the_fermi_level_per_eV_per_atom": 0.57, "mean_states_per_eV_per_atom_in_ranges_from_the_fermi_level": {"−1.5 to 0 eV": 0.77, "−0.3 to 0 eV": 0.61, "0 to 0.3 eV": 0.53, "0 to 1.5 eV": 0.48}, "shares_at_the_fermi_level_percent": {"Nb 4d": 51, "Pt 5d": 25, "Pd 4d": 7, "the rest": 16}, "states_at_the_fermi_level_per_eV_per_atom_of_its_element": {"Nb 4d": 0.87, "Pd 4d": 0.25, "Pt 5d": 0.29}}, "ground_state": {"method": "r²SCAN", "program": "our DFT code", "energy_above_hull_meV_per_atom": 11, "magnetic_order": "none"}, "notes_on_the_results": {"notes": ["Within 1.5 eV of the Fermi level the density of states, per eV and atom and averaged over about 0.1 eV, is highest (1.41) at the lower end of that range. Within 1.5 eV of the Fermi level it is lowest (0.40) at +1.30 eV."]}, "run_times": {"this_property": ["Our DFT code, r²SCAN single point with density of states (6 atoms, 585 k-points, 3,128-point k-mesh for the density of states): 32 s on 16 vCPUs (AMD EPYC)."]}}